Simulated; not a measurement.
{"formula": "CaMnF5", "space_group": "C2/c", "property": "magnetocrystalline anisotropy and orbital moments", "method": {"name": "r²SCAN with spin–orbit coupling, in the projected form, by second variation, without the spins' canting", "program": "dft", "known_error": "Our tests hardly cover such a crystal, and so don't give its error. r²SCAN has no unique form for spins that can tilt. On 60 random magnets with small cells, in the DFT code but with older PAW data and coarser k-meshes, the spin–orbit part in its multicollinear form, which we trust less, differed from the projected form's by a median of 21%, and had the other sign for 6."}, "notes": ["Spin–orbit coupling is added to the collinear state by second variation. In r²SCAN the spin moments within atomic spheres are Mn ±3.21 μB. This calculation leaves out the U, so its moments and gap differ from the ground state's. Without spin–orbit coupling, and on a rough k-mesh, the gap is about 1.5 eV.", "None of the insulators with first-row d³ or high-spin d⁵ ions that we set against measurement had a measured anisotropy over 0.3 meV per magnetic atom. Where the calculated one was larger, PBE and r²SCAN have differed by as much as a factor of two or three.", "The anisotropy is for 0 K, and includes the dipolar energy. We haven't tested the orbital moments against measurements.", "The remaining notes are on the crystal's structure and ground state.", "In our tests on five chlorides and bromides, the gap in r²SCAN with a U was up to 1.5 eV too narrow. We have tested no fluoride, whose gap may be several eV too narrow.", "r²SCAN+U can choose the wrong magnetic order, or give one to a crystal that really has none."], "caution": "Some of these results are doubtful; see the notes after them.", "structure": {"cell": {"a": 9.008, "b": 6.377, "c": 7.876, "beta": 116.19}, "sites": [["Ca", "4e", 0, 0.4552, 0.25], ["Mn", "4a", 0, 0, 0], ["F", "4e", 0, 0.0946, 0.25], ["F", "8f", 0.0103, 0.2971, 0.9681], ["F", "8f", 0.2253, 0.0161, 0.6167]], "relaxed_in": "r²SCAN+U (U = 1.7 eV on Mn)", "starting_structure": "a measured one from the Crystallography Open Database"}, "values": {"anisotropy_constant_MJ_per_m3": 0.67, "anisotropy_energy_meV_per_magnetic_atom": 0.42, "easy_axis": "c", "hard_axis": "[201]", "direction_is_clear_of_the_known_error": null, "orbital_moments_μB": {"spins along c": {"Mn": -0.025}, "spins along b": {"Mn": -0.011}}}, "ground_state": {"method": "r²SCAN+U", "program": "dft", "energy_above_hull_meV_per_atom": 0, "magnetic_order": "antiferromagnetic"}, "notes_on_the_results": {"notes": ["In the calculated order, spins are opposed in all of the Mn–Mn pairs at 3.94 Å and in half at 5.51 Å. The real crystal's pattern can be another.", "These values may be far off, even in sign, since it is an insulator whose Mn has 4 of one spin's d orbitals, and none of the other's, over 80% full.", "The easiest direction comes out as c. Spins along b cost 0.42 meV per magnetic atom more, and along [201], the hardest, 0.80. The barrier between the first two is K = 0.67 MJ/m³.", "In meV per magnetic atom, the energy along b less that along c is made of +0.47 from spin–orbit coupling in second variation and −0.04 from the dipolar fields between the atoms (without a sample's shape). Half the change in each element's spin–orbit energy is Ca +0.00, Mn +0.50, F −0.03. That splits what two elements cause together equally between them, and would add up to the first part if second order were exact.", "Orbital moments are means over a site's atoms, projected on orthogonalised (Löwdin) atomic orbitals, in second variation, and positive where parallel to the atom's spin.", "The dipolar part is summed over the spin density of the run without spin–orbit coupling. It leaves out each atom's field on itself, taking an atom to be all the points that lie nearest to it. With touching spheres as the atoms, it would be −0.03 meV per magnetic atom, in place of −0.04.", "In its projected form, r²SCAN sees the spin density only along the direction that is being tested, so a tilt of the spins away from that direction has no exchange field. Symmetry lets the spins cant when they lie along some of these directions. The projected form leaves out the energy of that canting, which can exceed the whole anisotropy, and reverse its sign. Second variation in the multicollinear form, which includes canting but can also give an ion a false anisotropy, above all one of spin ½, would make the whole energy along b less that along c +0.43 meV per magnetic atom, in place of +0.42.", "The finest k-mesh has 192 points, with a smearing of 0.05 eV. The directions are compared by their free energies at that smearing. The PAW data and the cutoff, of 627 eV, are the defaults of the DFT code.", "The remaining notes are on the crystal's structure and ground state.", "The crystal's relaxation began in space group P2/c with 28 atoms in the primitive cell, and ended within 0.03 Å of the higher symmetry of space group C2/c."]}, "run_times": {"this_property": ["r²SCAN single point (28 atoms, 24 k-points, spin-polarised): 29 s on 8 vCPUs (Intel Xeon).", "NumPy and SciPy, dipolar sum over the spin density: 18 s on 8 vCPUs (Intel Xeon).", "r²SCAN single point with force-theorem magnetic anisotropy, continued from the converged state, 3 runs (28 atoms, 24 k-points, spin-polarised): from 68 s to 6.0 min (192-point k-mesh for the non-self-consistent bands) on 8 vCPUs (Intel Xeon), summing to 11 min.", "Together these used 93 vCPU-minutes."]}}